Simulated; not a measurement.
{"formula": "Li3MnFe2(BO3)3", "space_group": "P1", "property": "magnetic ground state among collinear orders", "method": {"name": "r²SCAN+U (U = 1.7 eV on Mn and 2.5 eV on Fe)", "program": "dft", "known_error": "On oxides and halides with a U in our tests, it told rightly whether a magnet has a net moment or is an antiferromagnet in 158 of 184, missed measured ordered moments by 0.3 μB on average, and gave an order to 10 of 11 that really have none. Its competing phases and elements may have used any of our builds. Put on one zero, their energies agreed within 0.13 meV per atom in nine of ten, but about one magnetic run in fifty ended in another state."}, "notes": ["The moments are spins alone, and a site's is that within a sphere whose radius is about 0.4 of its atom's shortest bond.", "A label such as Fe2 counts that element's sites, in the structure's order.", "In our tests on oxides, the gap in r²SCAN with a U missed measured ones by 0.5 eV on average, and was about as often too wide as too narrow.", "With a U, an order of the d orbitals can distort a crystal far more than it really does."], "caution": "Some of these results are doubtful; see the notes after them.", "structure": {"cell": {"a": 3.124, "b": 8.075, "c": 8.098, "alpha": 60.42, "beta": 89.68, "gamma": 88.67}, "sites": [["Li", "1a", 0, 0, 0], ["Li", "1a", 0.0078, 0.3162, 0.4279], ["Li", "1a", 0.973, 0.578, 0.742], ["Mn", "1a", 0.4862, 0.284, 0.0977], ["Fe", "1a", 0.4841, 0.6778, 0.3583], ["Fe", "1a", 0.5174, 0.9311, 0.7108], ["B", "1a", 0.4929, 0.2999, 0.7212], ["B", "1a", 0.9923, 0.9622, 0.3936], ["B", "1a", 0.9943, 0.6309, 0.0605], ["O", "1a", 0.0288, 0.7217, 0.166], ["O", "1a", 0.0626, 0.0452, 0.505], ["O", "1a", 0.4812, 0.4126, 0.8062], ["O", "1a", 0.4922, 0.1038, 0.8335], ["O", "1a", 0.5051, 0.3842, 0.5261], ["O", "1a", 0.913, 0.7697, 0.4789], ["O", "1a", 0.9775, 0.4363, 0.1491], ["O", "1a", 0.9773, 0.7378, 0.865], ["O", "1a", 0.999, 0.0714, 0.1988]], "relaxed_in": "r²SCAN+U (U = 1.7 eV on Mn and 2.5 eV on Fe)", "starting_structure": "a calculated one from the Materials Project"}, "values": {"magnetic_order": "antiferromagnetic", "kind_of_order_is_decided_in_this_method": true, "net_moment_μB_per_formula_unit": 0.0, "site_moments_μB": {"Mn": [4.11, -4.11], "Fe2": [3.38, -3.38], "Fe1": [3.38, -3.38], "O5": [0.03, -0.03]}, "list_of_orders": [{"order": "the ground state's order (spins opposed in all of the Mn–Mn pairs at 3.13 Å, none of the Fe1–Fe2 pairs at 4.25 Å, none of the Fe1–Mn pairs at 4.27 Å, none of the Fe2–Mn pairs at 4.58 Å and all of the Fe1–Fe2 pairs at 4.59 Å)", "energy_meV_per_magnetic_atom": -5.4}, {"order": "spins opposed in all of the Mn–Mn pairs at 3.13 Å, none of the Fe1–Fe2 pairs at 4.25 Å, none of the Fe1–Mn pairs at 4.27 Å, all of the Fe2–Mn pairs at 4.58 Å and all of the Fe1–Fe2 pairs at 4.59 Å", "energy_meV_per_magnetic_atom": -5.4}, {"order": "spins opposed in all of the Mn–Mn pairs at 3.13 Å, none of the Fe1–Fe2 pairs at 4.25 Å, none of the Fe1–Mn pairs at 4.27 Å, all of the Fe2–Mn pairs at 4.58 Å and none of the Fe1–Fe2 pairs at 4.59 Å", "energy_meV_per_magnetic_atom": -5.2}, {"order": "Fe opposed to Mn (spins opposed in none of the Mn–Mn pairs at 3.13 Å, none of the Fe1–Fe2 pairs at 4.25 Å, all of the Fe1–Mn pairs at 4.27 Å, all of the Fe2–Mn pairs at 4.58 Å and none of the Fe1–Fe2 pairs at 4.59 Å)", "energy_meV_per_magnetic_atom": -4.3}, {"order": "parallel spins", "energy_meV_per_magnetic_atom": 0}]}, "ground_state": {"method": "r²SCAN+U", "program": "dft", "energy_above_hull_meV_per_atom": 5}, "notes_on_the_results": {"notes": ["By their coarse meshes of k-points, the list's energies can be several meV off.", "The crystal's relaxation began in space group Pm with 18 atoms in the primitive cell, and didn't keep that symmetry.", "The lowest calculated mixture of competing phases rests on the fitted energy of Fe, with which that metal's compounds are usually off by 0.1 eV for each of its atoms, and seldom by over 0.3. Alloys and other metal-rich compounds of Fe are left out in r²SCAN+U, and one of them might lower the mixture.", "Spins are opposed in all of the Fe1–Fe1 pairs at 3.12 Å and in all of the Fe2–Fe2 pairs at 3.12 Å.", "This is the lowest state found from 32 collinear starts. The list's distances and energies, per Mn or Fe atom, are from rougher runs with fewer k-points, on the structure relaxed from parallel spins. With the two compared states relaxed and with the full k-points, this state lies 5.7 meV per Mn or Fe atom below parallel spins. The list leaves out further states, from −4.2 up.", "The electrons with a U may settle in several states, and this is the lowest that a search found in this cell. The orbitals with a U have less symmetry than the starting structure, and the atoms were free to follow."]}}